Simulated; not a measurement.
{"formula": "RhI2Br", "space_group": "C2/m", "property": "orbital make-up of the electronic states", "method": {"name": "r²SCAN+rVV10, with Löwdin's projections of the states", "program": "our DFT code", "known_error": "In our tests on 61 crystals, our DFT code and VASP agreed within 0.05 eV on a centre and 1 point on a share nine times in ten, but another choice of orbitals often changes a share by 10 to 60% of itself, and typically moves a centre by 0.1 eV, or by 0.3 for an early metal's d and 0.7 for a metal's p."}, "notes": ["Our DFT code projects the states on free atoms' orbitals, made orthogonal by Löwdin's method, and our own script averages over energy, so counts and shares are approximate.", "A shell's centre is the mean energy of the middle 80% of its filled states, over all its element's atoms, and its marks are the means around their 10% and 90% points. Its count includes its share of the bonds, so a formally empty shell has one too.", "Energies are from the valence-band top, and states are counted down to −12 eV, or −17 for I 5p and Br 4p. A shell may have gaps between its marks, so its centre is a mean and needn't be a level. Weight in a distant band can pull a mark far out, and the centre too.", "The shares of the highest filled and the lowest empty state are means over any states that are degenerate with them. Those within 0.3 eV can differ, since a flatter band nearby can outweigh that state.", "The rest of the states lies in shells that aren't named, such as most elements' outer s, or in no orbital, as between the atoms. Most metals' empty p shells aren't projected on, so their neighbours' counts and shares take in part of that weight.", "These states are calculated without spin–orbit coupling, which would split Br 4p and I 5p."], "caution": "The crystal's structure or ground state is in some doubt; see the notes after the results.", "values": {"filled_shells": {"Rh 4d": {"electrons_per_atom": 8.0, "centre_eV": -2.4, "lower_mark_eV": -4.5, "upper_mark_eV": -0.6}, "I 5p": {"electrons_per_atom": 5.0, "centre_eV": -2.59, "lower_mark_eV": -4.7, "upper_mark_eV": -0.5}, "Br 4p": {"electrons_per_atom": 5.3, "centre_eV": -3.04, "lower_mark_eV": -4.8, "upper_mark_eV": -0.9}}, "shares_within_0.3_eV_of_the_valence_band_top_percent": {"I 5p": 61, "Rh 4d": 32, "Br 4p": 7, "the rest": 1}, "shares_within_0.3_eV_of_the_conduction_band_bottom_percent": {"Rh 4d": 47, "I 5p": 30, "Br 4p": 16, "the rest": 6}, "shares_of_the_highest_filled_state_percent": {"I 5p": 80, "Rh 4d": 15, "Br 4p": 5}, "shares_of_the_lowest_empty_state_percent": {"Rh 4d": 52, "Br 4p": 21, "I 5p": 20, "the rest": 7}}, "structure": {"cell": {"a": 6.719, "b": 11.364, "c": 6.748, "beta": 108.17}, "sites": [["Rh", "4g", 0, 0.1636, 0], ["I", "8j", 0.2451, 0.3255, 0.2326], ["Br", "4i", 0.2108, 0, 0.2241]], "relaxed_in": "r²SCAN+rVV10", "starting_structure": "a calculated one, made by putting other elements into a structure from the Materials Project or the Crystallography Open Database and relaxing it with the learned potential PET-OMat"}, "ground_state": {"method": "r²SCAN+rVV10", "program": "our DFT code", "energy_above_hull_meV_per_atom": 4, "magnetic_order": "none"}, "notes_on_the_results": {"notes": ["The remaining notes are on the crystal's structure and ground state.", "In our tests on compounds of Rh, Ir, Pd, Pt or Au with oxygen or a halogen, so narrow a gap in r²SCAN+rVV10 was typically 45 to 65% narrower than HSE06's, which may itself be too wide."]}, "run_times": {"this_property": ["Our DFT code, r²SCAN+rVV10 single point with density of states (8 atoms, 100 k-points, 900-point k-mesh for the density of states): 35 s on 16 vCPUs (Intel Xeon)."]}}